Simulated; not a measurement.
{"formula": "LiCe2O2S2", "space_group": "C2/m", "property": "orbital make-up of the electronic states", "method": {"name": "r²SCAN, with Löwdin's projections of the states", "program": "our DFT code", "known_error": "In our tests on 61 crystals, our DFT code and VASP agreed within 0.05 eV on a centre and 1 point on a share nine times in ten, but another choice of orbitals often changes a share by 10 to 60% of itself, and typically moves a centre by 0.1 eV, or by 0.3 for an early metal's d and 0.7 for a metal's p."}, "notes": ["Our DFT code projects the states on free atoms' orbitals, made orthogonal by Löwdin's method, and our own script averages over energy, so counts and shares are approximate.", "A shell's centre is the mean energy of the middle 80% of its filled states, over all its element's atoms, and its marks are the means around their 10% and 90% points. Its count includes its share of the bonds, so a formally empty shell has one too.", "What a shell has below the lowest energy that is counted, as in the 2s bands of N, O and F, is left out, so its count can be short.", "Energies are from the Fermi level, and states are counted down to −12 eV. A shell may have gaps between its marks, so its centre is a mean and needn't be a level. Weight in a distant band can pull a mark far out, and the centre too.", "Densities of states are of both spins, and are converged to about 5%, except beside narrow peaks and in dips. Those at the Fermi level are averaged over about 0.1 eV, so beside a steep edge they take in its tail.", "The rest of the states lies in shells that aren't named, such as most elements' outer s, or in no orbital, as between the atoms. Most metals' empty p shells aren't projected on, so their neighbours' counts and shares take in part of that weight.", "The d shell of Ce is wide enough to take in part of the neighbours' states, so its weight in the filled states and at the Fermi level can be too high.", "These states are calculated without spin–orbit coupling, which would split Ce 4f.", "The remaining notes are on the crystal's structure and ground state.", "r²SCAN leaves the 4f electron of trivalent Ce at the Fermi level, which can make an insulator a metal. A partly filled 4f shell has several states in r²SCAN, and a calculation can end in one that is up to 0.1 eV per atom above the lowest.", "r²SCAN can give a metal moments that are too large, or that the real one lacks, and can choose the wrong order."], "caution": "The crystal's structure or ground state is in some doubt; see the notes after the results.", "structure": {"cell": {"a": 10.843, "b": 3.8, "c": 6.838, "beta": 121.52}, "sites": [["Li", "2a", 0, 0, 0], ["Ce", "4i", 0.192, 0, 0.7365], ["O", "4i", 0.1995, 0, 0.084], ["S", "4i", 0.4332, 0, 0.6641]], "relaxed_in": "r²SCAN", "starting_structure": "a calculated one from the Alexandria database"}, "values": {"filled_shells": {"Ce 5d": {"electrons_per_atom": 1.4, "centre_eV": -3.96, "lower_mark_eV": -5.1, "upper_mark_eV": -2.0}, "Ce 4f": {"electrons_per_atom": 1.0, "centre_eV": -1.39, "lower_mark_eV": -4.2, "upper_mark_eV": 0.0}, "O 2p": {"electrons_per_atom": 4.7, "centre_eV": -4.19, "lower_mark_eV": -5.0, "upper_mark_eV": -2.6}, "S 3p": {"electrons_per_atom": 4.7, "centre_eV": -2.47, "lower_mark_eV": -4.1, "upper_mark_eV": -1.5}}, "states_at_the_fermi_level_per_eV_per_atom": 0.85, "mean_states_per_eV_per_atom_in_ranges_from_the_fermi_level": {"−1.5 to 0 eV": 0.19, "−0.3 to 0 eV": 0.48, "0 to 0.3 eV": 0.47, "0 to 1.5 eV": 2.37}, "shares_at_the_fermi_level_percent": {"Ce 4f": 96, "Ce 5d": 2, "S 3p": 1, "O 2p": 1, "the rest": 1}, "states_at_the_fermi_level_per_eV_per_atom_of_its_element": {"Ce 5d": 0.058, "Ce 4f": 2.83, "O 2p": 0.024, "S 3p": 0.027}}, "ground_state": {"method": "r²SCAN", "program": "our DFT code", "energy_above_hull_meV_per_atom": 33, "magnetic_order": "ferromagnetic", "kind_of_order_is_decided_in_this_method": false}, "notes_on_the_results": {"notes": ["Within 1.5 eV of the Fermi level the density of states, per eV and atom and averaged over about 0.1 eV, is highest (5.75) at +1.25 eV. It stays above half of that from +0.78 to +1.38 eV. Unaveraged, it is under 0.002, as in a gap or a very light band, from about −0.88 to −0.18 eV.", "The remaining notes are on the crystal's structure and ground state.", "The magnetic order is undecided, since the lowest states are too close to rank with confidence."]}, "run_times": {"this_property": ["Our DFT code, r²SCAN single point with density of states (7 atoms, 11×11×11 k-mesh, 20×20×20 k-mesh for the density of states, spin-polarised): 2.9 min on 16 vCPUs (Intel Xeon)."]}}